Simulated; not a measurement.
{"formula": "CdGaPS", "space_group": "R3m", "property": "doping limits", "method": {"name": "r²SCAN supercells of the charged native defects, at one k-point, corrected for their size, and set against HSE06's band edges", "program": "VASP 6.6.1, with our DFT code for the band edges and the permittivity, and pydefect 0.10.1 for the correction", "known_error": "Where two crystals' limits differed by 0.75 eV or more, the one with the lower value had reached the higher measured carrier density in 26 of 26 p-type pairs, mostly against three oxides, and 36 of 47 n-type ones, and in wide gaps the limits can be too hopeful by 0.7 eV or more."}, "notes": ["The limits are from vacancies of Cd, Ga, P and S; interstitial Cd, Ga, P and S; the antisites S on P, S on Cd, S on Ga, P on Cd, P on Ga, Cd on S, Cd on P, Ga on S, Ga on Cd, P on S, Cd on Ga and Ga on P. Net charges are in brackets, with any spin. With its electrons paired, each is taken at its usual charges, or, if it has none, at growing charges of both signs, up to one that is too great for it, and beyond 4 only as far as its ions' full charges lead. Unpaired electrons are tried where one of those states has a level for them. A listed state needn't be the defect's stable one anywhere in the gap, and at a high charge may include carriers that the host traps beside it. The supercell has 48 atoms, and its images lie 10.6 Å apart. There, at one mean-value k-point, away from Γ, VASP relaxed 120 defect structures with PBEsol, and then, with r²SCAN, each defect's best at each charge that it held. A relaxation stops, often at its first step in the second functional, once it is predicted to gain under 4 meV more in the first or 8 meV in the second, and that gain is counted. One that runs out of steps may have up to 50 meV left. The size correction (after Kumagai and Oba) uses a static permittivity of 10.5 to 10.6 by axis.", "A limit is the Fermi level at which the first of these native defects costs nothing, and says nothing of whether a dopant dissolves or is shallow.", "The remaining notes are on the crystal's structure and ground state.", "The gap in r²SCAN is typically 20 to 30% too narrow, by our tests."], "structure": {"cell": {"a": 3.949, "c": 19.997}, "sites": [["Cd", "3a", 0, 0, 0], ["Ga", "3a", 0, 0, 0.4949], ["P", "3a", 0, 0, 0.1261], ["S", "3a", 0, 0, 0.6112]], "relaxed_in": "r²SCAN", "starting_structure": "a calculated one, made by putting other elements into a structure from the Materials Project or the Crystallography Open Database and relaxing it with the learned potential PET-OMat"}, "values": {"host_band_gap_eV": 2.13, "p_type_limit_above_valence_band_eV": 0.44, "n_type_limit_below_conduction_band_eV": -0.13, "growth_for_these_limits": "the best for each doping"}, "ground_state": {"method": "r²SCAN", "program": "our DFT code", "energy_above_hull_meV_per_atom": 39, "magnetic_order": "none"}, "notes_on_the_results": {"notes": ["Aligned by the mean electrostatic potential, HSE06's valence-band top lies 0.29 eV below r²SCAN's, and its conduction-band bottom 0.17 eV above r²SCAN's, whose gap is 1.67 eV with the supercell's settings. The chemical potentials are bounded by the crystal's competing phases, calculated in our DFT code with r²SCAN at 0 K. Any lower form of its own formula is ignored. These energies put the crystal 39 meV per atom above its competing phases of other formulas, so it is taken as level with them, which narrows the chemical potentials' range or fixes them.", "p-type limit: 0.44 eV, counted from the valence-band top into the gap. With the Fermi level there, Ga on Cd (+) costs nothing. This is with chemical potentials, counted from the elements at 0 K, of −0.07 eV for Cd, −0.78 eV for Ga, −0.27 eV for P and −1.55 eV for S, in equilibrium with solid CdS from the Materials Project, solid GaP from the Materials Project, solid CdP₂ from the Materials Project and solid Cd₃P₂ from the Materials Project.", "In that growth, with the Fermi level at the valence-band top, the formation energies, in the order in which the donors would pin it, are −0.44 eV for Ga on Cd (+), −0.19 eV for S on P (+), −0.11 eV for the S vacancy (2+), 0.03 eV for Cd on S (2+), 0.21 eV for P on Ga (2+), 0.24 eV for interstitial Cd (2+), 0.42 eV for interstitial Ga (3+), 0.62 eV for Cd on S (3+, spin 1/2), 0.84 eV for Ga on S (3+), 0.98 eV for the P vacancy (3+), 1.40 eV for Cd on S (4+), 1.21 eV for Cd on P (3+), 2.01 eV for Cd on P (4+, spin 1/2), 1.53 eV for P on Cd (3+), 3.01 eV for Cd on P (5+), 0.67 eV for the S vacancy (+, spin 1/2), 1.47 eV for Cd on P (2+, spin 1/2), 2.22 eV for interstitial P (3+), 1.53 eV for Ga on S (2+, spin 1/2), 1.62 eV for interstitial Ga (2+, spin 1/2), 1.79 eV for P on Cd (2+, spin 1/2), 1.83 eV for the P vacancy (2+, spin 1/2), 1.13 eV for Cd on S (+, spin 1/2), 2.30 eV for interstitial P (2+, spin 1/2), 1.44 eV for P on Ga (+, spin 1/2), 4.35 eV for S on Ga (3+), 3.81 eV for S on Ga (2+, spin 1/2), 2.07 eV for the P vacancy (+), 2.11 eV for Ga on S (+), 2.12 eV for Cd on P (+), 2.23 eV for interstitial P (+), 2.26 eV for interstitial Ga (+), 4.63 eV for S on Cd (2+), 2.43 eV for P on Cd (+), 3.83 eV for S on Ga (+) and 4.40 eV for S on Cd (+, spin 1/2). Where a defect costs more at a greater charge, by these energies it never takes that charge with the Fermi level in the gap. Ga on Cd (+) has 3 S at 2.32 Å and 1 P at 2.41 Å, where Cd had 1 P at 2.52 Å and 3 S at 2.54 Å.", "n-type limit: −0.13 eV, counted from the conduction-band bottom into the gap, and so inside the band. Only with the Fermi level there would the Cd vacancy (2−) and Cd on Ga (−) cost nothing. By HSE06's edges that is too near the edge to tell whether n-type doping is hindered. This is with chemical potentials, counted from the elements at 0 K, of −0.21 eV for Cd, −0.15 eV for Ga, −0.90 eV for P and −1.41 eV for S, in equilibrium with solid CdS from the Materials Project, solid GaP from the Materials Project and solid GaS from the Materials Project.", "In that growth, with the Fermi level at the conduction-band bottom, the formation energies, in the order in which the acceptors would pin it, are 0.25 eV for the Cd vacancy (2−), 0.13 eV for Cd on Ga (−), 0.41 eV for Ga on P (2−), 0.31 eV for P on S (−), 1.16 eV for the S vacancy (2−), 1.93 eV for the Ga vacancy (3−), 2.27 eV for the P vacancy (3−), 3.25 eV for the P vacancy (4−, spin 1/2), 2.48 eV for the S vacancy (3−, spin 1/2), 1.66 eV for the P vacancy (2−, spin 1/2), 0.87 eV for Ga on P (−, spin 1/2), 2.89 eV for Cd on P (3−), 1.01 eV for the S vacancy (−, spin 1/2), 3.47 eV for Ga on S (3−), 2.43 eV for Cd on P (2−, spin 1/2), 2.46 eV for the Ga vacancy (2−, spin 1/2), 2.55 eV for Ga on S (2−, spin 1/2), 1.60 eV for Ga on Cd (−), 6.44 eV for Cd on S (4−), 4.90 eV for Cd on S (3−, spin 1/2), 3.31 eV for Cd on S (2−), 1.93 eV for the P vacancy (−), 3.90 eV for interstitial S (2−), 5.97 eV for interstitial P (3−), 2.10 eV for Ga on S (−), 2.34 eV for Cd on P (−), 5.34 eV for interstitial P (2−, spin 1/2), 2.89 eV for Cd on S (−, spin 1/2) and 3.29 eV for interstitial P (−). Where a defect costs more at a greater charge, by these energies it never takes that charge with the Fermi level in the gap. Around the Cd vacancy (2−), its nearest P (at first 2.52 Å away) moves about 0.15 Å inwards, and its 3 nearest S (at first 2.54 Å away) move about 0.2 Å inwards.", "S on Cd (4+), S on Cd (3+), Ga on S (5+) and Ga on S (4+) are left out, since each doesn't hold that charge here, and takes electrons from the valence band or from distant atoms. Interstitial S (−) is left out, since it doesn't hold that charge here, and gives electrons to the conduction band or to distant atoms. Whether a defect holds a charge was tested only in PBEsol or r²SCAN, so a state that is left out might be held with the Fermi level between r²SCAN's band edge and HSE06's. The n-type limit lies beyond r²SCAN's own band edge, so such a state could pin the Fermi level sooner. A hole or an electron in a wide orbital that is made of a band's own states is taken to move with that band's edge from r²SCAN to HSE06. The formation energies above include that change, which is 0.17 eV for the S vacancy (3−, spin 1/2), 0.33 eV for Cd on S (4−) and 0.17 eV for Cd on S (3−, spin 1/2)."]}, "run_times": {"this_property": ["Our DFT code, r²SCAN single point (4 atoms, 108 k-points): 5 s on 4 vCPUs (AMD EPYC).", "Our DFT code, HSE06 single point (4 atoms, 108 k-points): 11 s on 16 vCPUs (AMD EPYC).", "Our DFT code, r²SCAN single point with band energies (4 atoms, 256 k-points, bands at 4 k-points): 8 s on 4 vCPUs (AMD EPYC).", "Our DFT code, r²SCAN DFPT Γ-point phonons, permittivity and Born charges with their ground state (4 atoms, 196 k-points, 784-point k-mesh for the density and further k-points of its own for the field's response): 95 s on 4 vCPUs (AMD EPYC).", "pydefect, finite-size charge corrections, 185 runs: 2 to 3 s each on 4 vCPUs, summing to 8.2 min.", "Its runs, timed or not, include those on the perfect crystal, and any on an element, but not those behind its hull of competing phases."]}}